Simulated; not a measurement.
{"formula": "Pd8Cu2Sb", "space_group": "C2/m", "property": "plasma frequency and Fermi velocity", "method": {"name": "r²SCAN", "program": "The DFT code and BoltzTraP2 26.3.1", "known_error": "In our tests on 28 metals, its plasma frequencies missed the measured ones by 13% in the median and were mostly too high, most of all in the magnets Fe and FeSn, at 1.7 and 2.6 times the measured."}, "notes": ["The sums over the Fermi surface are at 300 K, without spin–orbit coupling. The plasma frequency is Drude's, unscreened. All electrons are taken to have one mean free path λ, which isn't calculated. Correlations that make electrons heavier are left out."], "caution": "Some of these results are doubtful; see the notes after them.", "values": {"plasma_frequency_eV": 3.87, "rms_fermi_velocity_1e5_m_per_s": 4.24, "resistivity_times_mean_free_path_1e-16_ohm_m2": 16.3, "lowest_plasma_frequency_eV": 3.42, "highest_plasma_frequency_eV": 4.21, "resistivity_times_mean_free_path_along_best_axis_1e-16_ohm_m2": 14.4, "resistivity_times_mean_free_path_along_worst_axis_1e-16_ohm_m2": 18.6}, "structure": {"cell": {"a": 13.815, "b": 4.025, "c": 6.069, "beta": 105.38}, "sites": [["Pd", "4i", 0.0977, 0, 0.4614], ["Pd", "4i", 0.1817, 0, 0.9192], ["Pd", "4i", 0.3535, 0, 0.7965], ["Pd", "4i", 0.4539, 0, 0.2696], ["Cu", "4i", 0.2743, 0, 0.3601], ["Sb", "2a", 0, 0, 0]], "relaxed_in": "r²SCAN", "starting_structure": "a calculated one from the Alexandria database"}, "ground_state": {"method": "r²SCAN", "program": "dft", "energy_above_hull_meV_per_atom": 15, "magnetic_order": "none"}, "notes_on_the_results": {"notes": ["The plasma frequency is 4.21 eV at 26° from [101], 3.93 at 18° from [10−1] and 3.42 along b, with a root mean square of 3.87. On their own k-mesh, these sums have 0.47 states per eV and atom at the Fermi level.", "The resistivity times λ is 14.4 × 10⁻¹⁶ Ω m² at 25° from [101], 16.3 at 19° from [10−1] and 18.6 along b, with a harmonic mean of 16.3.", "A check of the slopes at some points suggests that the interpolation makes the plasma frequency about 4% too low."]}, "run_times": {"this_property": ["r²SCAN single point with band energies, 21 runs (11 atoms, 315 k-points): from 14 s (bands at 128 k-points) to 32 s (bands at 817 k-points) on 16 vCPUs (AMD EPYC), summing to 8.6 min.", "BoltzTraP2, band interpolation and Boltzmann transport, 4 runs (11 atoms, 8 bands): from 5 s (128 irreducible k-points) to 31 s (2,799 irreducible k-points) on 4 vCPUs (AMD EPYC), summing to 49 s.", "BoltzTraP2, band interpolation and Boltzmann transport (11 atoms, 8 bands, 7,352 irreducible k-points): 2.1 min on 32 vCPUs (Intel Xeon).", "Together these used 3.5 vCPU-hours."]}}